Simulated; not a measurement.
{"material": "amorphous SiO₂/largely crystalline HfO₂ with an oxide layer of 75% Yb and 25% Ba", "family": "dipole layers between amorphous silica and largely crystalline hafnia", "design": {"dopant": "Ba", "codopant": "Yb", "share": 75}, "added_cations_1e14_per_cm2": {"Ba": 1.81, "Yb": 5.44}, "method": "Learned potentials made this structure. NEP89 quenched the two films, and PET-MAD relaxed them, and then, with every mass set to 25 u, melted the middle of the stack at 5000 K, held it at 3200 K for 4.5 ps, cooled it to 1400 K in 9 ps and then to 100 K, and relaxed it. r²SCAN in VASP at 420 eV (PAW, Γ point, dipole correction) then relaxed it for up to 12 steps, towards 0.12 eV/Å. Atoms tagged 0 stayed where the potentials put them, and those tagged 2 moved as one body. A threshold shift is the vacuum step of a blank, which is the same stack with a layer of HfO₂, less this stack's. The learned potential is poor for open 4f shells, so it melted Lu in place of Yb, and only the DFT relaxation tells the two apart. There Yb is trivalent, with its 4f electrons held in the core, so their levels are left out of the gap. Our DFT code has no PAW file of Eu, Gd or Yb with 4f in the core, so VASP calculated these cells. The undoped ones are our DFT code's.", "check_against_measurements": "This method missed its check: for six elements, differences between mean shifts were 0.32 V off, where 0.25 was allowed and predicting no change gives 0.44. That supports a large change's direction, and not its size. The other quantities are unchecked. No measured shift was compared for Ba. No measured shift was compared for Yb.", "limits": "There is no silicon channel, gate metal or fixed charge, and the layer was put at the interface by hand. The potentials have no explicit long-range electrostatics. PET-MAD's energies favour large dipoles more than r²SCAN's do, so it probably exaggerates differences between layers. The slab's free faces can set its gap. The melt's height is fixed by an assumed volume for each oxide, which the added thickness mostly repeats.", "note": "This is one small glass. Its step scatters from glass to glass by 0.6 to 1.2 V, depending on the layer, so only the mean of many is a prediction. A state's shares are of its weight inside VASP's PAW spheres, and another division would give other shares.", "zero_of_the_shifts": "The blank only adds HfO₂ to HfO₂, which should shift nothing, yet its vacuum step lies 0.26 ± 0.05 V from that of the stack with no layer, for an unknown cause. So the zero of these shifts is unsure by about that much, and those from the blank were mostly more negative than the measured ones.", "threshold_shift_of_all_cells_V": {"mean": -0.688, "standard_error": 0.084, "cells": 128, "mean_from_the_stack_with_no_layer": -0.423}, "r2SCAN": {"vacuum_step_hafnia_less_silica_eV": -0.44, "slab_gap_eV": 4.217, "highest_filled_state_shares": {"Si": 0.0, "O": 0.93, "Hf": 0.06, "Yb": 0.01, "Ba": 0.0}, "lowest_empty_state_shares": {"Si": 0.15, "O": 0.45, "Hf": 0.18, "Yb": 0.2, "Ba": 0.02}, "threshold_shift_V": -1.493, "largest_force_left_eV_per_angstrom": 0.206, "dopants": {"Ba": {"effective_coordination_number": 6.04, "oxygen_bond_angstrom": 2.734, "share_of_its_oxygens_on_Si": 0.5, "share_of_its_oxygens_on_Hf": 0.57}, "Yb": {"effective_coordination_number": 5.29, "oxygen_bond_angstrom": 2.182, "share_of_its_oxygens_on_Si": 0.64, "share_of_its_oxygens_on_Hf": 0.5}}, "Si_O_Si_bridges": 39, "oxygens_on_one_Si": 18, "O_O_bonds": 0}, "structure_from_the_learned_potentials": {"cell_angstrom": [10.5, 10.5, 29.0], "elements": "Si O O O O Si Si O O O Si O Si O O Si Si O Si Si O O O O O O O Si O O Si O O O O O O O Si O Si Si O O Si O Si O O O O Si O O O O Si O O O Si O O Si O O Si O O Si Si Si O Hf Hf O O O O O O O O Hf O Hf O O O O O Hf O Hf O Hf O O O O O Hf Hf O O Hf Hf O O O O O Hf Hf O O O O Hf Hf O O O O Hf Hf O O O O Hf Hf O O Hf Hf O Hf Hf O O O Hf O Yb O O O Ba O O O O Yb O O O Ba Yb O Yb Yb Yb", "tags": "0000010110110111001010101011001011000011011001010110110111100001101001002212221211111122212121211221211122121112221111221221121112222221122122111111111111111111111", "positions_angstrom": [[2.89, 8.423, 5.71], [7.888, 6.806, 6.058], [8.286, 2.009, 7.036], [9.665, 8.575, 5.562], [4.387, 8.602, 5.134], [3.064, 7.703, 16.633], [6.776, 9.222, 8.591], [4.22, 3.766, 9.373], [1.791, 2.156, 13.181], [8.072, 8.752, 7.727], [0.613, 3.319, 13.407], [0.15, 5.747, 10.533], [1.938, 3.24, 6.777], [7.292, 0.036, 9.351], [7.566, 8.665, 12.064], [9.176, 5.497, 9.857], [1.843, 8.073, 8.251], [3.144, 2.26, 6.297], [6.112, 9.024, 11.455], [1.388, 6.0, 6.252], [5.765, 2.396, 10.663], [4.971, 0.527, 5.545], [10.185, 2.923, 12.136], [1.742, 9.541, 5.352], [8.278, 6.583, 10.677], [8.966, 5.626, 8.246], [6.052, 8.424, 9.883], [8.895, 7.902, 11.476], [0.643, 9.047, 7.71], [0.4, 2.81, 6.473], [8.695, 3.3, 11.696], [2.182, 4.626, 6.014], [6.123, 2.089, 13.406], [2.183, 6.881, 12.009], [7.006, 9.18, 5.299], [5.868, 2.868, 5.989], [1.496, 6.551, 7.783], [10.315, 5.756, 5.954], [1.837, 1.135, 11.843], [5.102, 3.449, 15.256], [8.16, 8.385, 6.133], [6.417, 1.559, 11.875], [6.271, 1.277, 16.167], [10.125, 0.452, 6.082], [8.85, 5.644, 6.623], [2.565, 1.977, 10.619], [0.329, 9.528, 6.172], [2.206, 8.231, 9.773], [4.987, 1.571, 8.048], [4.232, 0.82, 14.892], [1.062, 4.823, 13.046], [9.874, 1.693, 7.054], [8.033, 1.759, 11.574], [5.873, 0.082, 11.748], [2.157, 7.042, 5.274], [4.894, 8.326, 12.236], [5.404, 1.898, 14.937], [8.742, 3.966, 10.217], [2.484, 10.314, 12.562], [5.635, 9.435, 7.464], [4.702, 1.822, 6.456], [6.578, 3.609, 8.35], [3.113, 8.473, 7.327], [1.345, 5.572, 11.649], [7.948, 4.211, 12.723], [1.97, 3.516, 8.362], [2.688, 3.372, 9.79], [10.328, 1.296, 8.539], [8.047, 4.34, 6.159], [5.45, 2.732, 9.114], [7.188, 3.207, 6.881], [5.518, 9.542, 5.851], [3.49, 2.07, 22.038], [10.49, 0.6, 23.431], [10.302, 0.109, 19.769], [6.986, 2.07, 22.042], [5.235, 4.557, 23.808], [5.241, 6.998, 23.859], [5.182, 3.458, 20.305], [5.242, 9.807, 23.804], [6.786, 9.829, 17.987], [3.119, 8.8, 15.344], [4.092, 0.582, 18.46], [3.346, 4.776, 19.761], [7.072, 5.413, 16.03], [0.475, 7.454, 18.662], [10.487, 4.598, 21.851], [10.484, 7.321, 22.046], [10.495, 9.849, 21.847], [7.248, 6.523, 18.804], [1.742, 9.804, 23.802], [2.499, 1.902, 18.547], [3.487, 4.598, 21.852], [3.395, 9.536, 19.693], [10.488, 2.072, 22.045], [6.717, 4.612, 19.79], [1.638, 5.69, 19.332], [3.488, 7.319, 22.048], [8.736, 4.557, 23.806], [8.479, 0.913, 19.586], [6.992, 7.317, 22.039], [0.009, 2.099, 16.484], [7.07, 8.454, 19.43], [1.92, 0.454, 19.896], [1.742, 1.746, 23.854], [3.491, 0.6, 23.429], [4.697, 7.686, 14.191], [8.734, 7.002, 23.866], [6.81, 3.522, 18.095], [9.882, 4.086, 17.467], [9.475, 7.29, 16.96], [3.494, 9.844, 21.847], [6.988, 5.851, 23.435], [8.736, 3.187, 22.333], [4.96, 5.646, 18.994], [0.016, 3.298, 14.861], [0.152, 0.484, 15.184], [0.045, 9.441, 18.271], [6.987, 0.602, 23.433], [8.738, 8.437, 22.33], [1.797, 8.34, 20.106], [1.736, 4.554, 23.807], [8.742, 9.81, 23.799], [5.221, 8.624, 20.217], [8.584, 5.673, 17.386], [1.737, 8.435, 22.33], [9.682, 5.987, 19.202], [8.637, 3.678, 20.178], [8.745, 1.299, 16.836], [5.236, 1.75, 23.861], [5.237, 3.19, 22.333], [5.241, 8.435, 22.332], [1.732, 6.996, 23.86], [6.989, 9.847, 21.85], [10.483, 5.85, 23.436], [7.353, 1.469, 18.101], [1.872, 3.268, 20.184], [1.739, 3.188, 22.331], [3.485, 5.849, 23.438], [3.78, 8.544, 17.834], [8.736, 1.75, 23.86], [6.989, 4.595, 21.851], [0.007, 4.158, 19.482], [0.486, 0.463, 11.313], [6.564, 4.632, 14.161], [2.362, 4.582, 10.804], [5.284, 5.998, 13.428], [9.666, 8.829, 10.375], [4.304, 6.444, 10.507], [0.344, 2.002, 18.616], [3.456, 3.66, 18.055], [9.985, 7.781, 12.642], [1.628, 7.231, 17.051], [9.265, 0.396, 10.005], [8.855, 8.667, 20.207], [4.05, 6.552, 16.005], [2.025, 1.589, 16.622], [8.81, 9.306, 15.583], [5.058, 4.794, 17.007], [5.997, 8.686, 15.163], [5.02, 10.013, 16.626], [2.163, 0.313, 14.754], [1.133, 8.763, 11.543]]}, "structure_after_r2SCAN": {"cell_angstrom": [10.5, 10.5, 29.0], "elements": "Si O O O O Si Si O O O Si O Si O O Si Si O Si Si O O O O O O O Si O O Si O O O O O O O Si O Si Si O O Si O Si O O O O Si O O O O Si O O O Si O O Si O O Si O O Si Si Si O Hf Hf O O O O O O O O Hf O Hf O O O O O Hf O Hf O Hf O O O O O Hf Hf O O Hf Hf O O O O O Hf Hf O O O O Hf Hf O O O O Hf Hf O O O O Hf Hf O O Hf Hf O Hf Hf O O O Hf O Yb O O O Ba O O O O Yb O O O Ba Yb O Yb Yb Yb", "tags": "0000010110110111001010101011001011000011011001010110110111100001101001002212221211111122212121211221211122121112221111221221121112222221122122111111111111111111111", "positions_angstrom": [[2.89, 8.423, 5.71], [7.888, 6.806, 6.058], [8.286, 2.009, 7.036], [9.665, 8.575, 5.562], [4.387, 8.602, 5.134], [2.887, 7.182, 16.202], [6.776, 9.222, 8.591], [4.234, 3.682, 9.404], [1.842, 1.904, 12.994], [8.072, 8.752, 7.727], [0.644, 3.04, 13.21], [0.154, 5.601, 10.555], [1.938, 3.24, 6.777], [7.276, 0.042, 9.328], [7.506, 8.458, 12.067], [9.185, 5.359, 9.84], [1.843, 8.073, 8.251], [3.144, 2.26, 6.297], [6.079, 8.831, 11.398], [1.388, 6.0, 6.252], [5.858, 2.297, 10.637], [4.971, 0.527, 5.545], [10.336, 2.788, 11.812], [1.742, 9.541, 5.352], [8.244, 6.361, 10.719], [8.966, 5.626, 8.246], [6.121, 8.307, 9.807], [8.839, 7.691, 11.495], [0.643, 9.047, 7.71], [0.4, 2.81, 6.473], [8.79, 3.076, 11.513], [2.182, 4.626, 6.014], [6.24, 1.798, 13.286], [2.184, 6.703, 12.016], [7.006, 9.18, 5.299], [5.868, 2.868, 5.989], [1.496, 6.551, 7.783], [10.315, 5.756, 5.954], [1.884, 0.91, 11.651], [4.882, 3.034, 14.915], [8.16, 8.385, 6.133], [6.527, 1.327, 11.737], [6.122, 0.942, 16.02], [10.125, 0.452, 6.082], [8.85, 5.644, 6.623], [2.598, 1.78, 10.444], [0.329, 9.528, 6.172], [2.192, 8.164, 9.774], [4.987, 1.571, 8.048], [4.271, 0.326, 14.555], [1.079, 4.595, 13.06], [9.874, 1.693, 7.054], [8.146, 1.519, 11.433], [5.87, -0.103, 11.62], [2.157, 7.042, 5.274], [4.81, 8.118, 12.04], [5.335, 1.504, 14.72], [8.762, 3.802, 10.058], [2.55, 10.072, 12.301], [5.635, 9.435, 7.464], [4.702, 1.822, 6.456], [6.578, 3.609, 8.35], [3.113, 8.473, 7.327], [1.351, 5.378, 11.675], [8.03, 3.925, 12.584], [1.97, 3.516, 8.362], [2.696, 3.245, 9.766], [10.328, 1.296, 8.539], [8.047, 4.34, 6.159], [5.486, 2.693, 9.121], [7.188, 3.207, 6.881], [5.518, 9.542, 5.851], [3.398, 1.367, 21.528], [10.397, -0.103, 22.921], [10.254, -0.576, 19.302], [6.894, 1.366, 21.532], [5.143, 3.854, 23.297], [5.149, 6.295, 23.348], [5.135, 2.805, 19.786], [5.15, 9.104, 23.294], [6.736, 9.351, 17.611], [2.915, 8.273, 14.908], [3.979, -0.0, 18.065], [3.155, 4.202, 19.308], [6.859, 4.975, 15.577], [0.239, 6.792, 18.251], [10.395, 3.895, 21.34], [10.392, 6.618, 21.535], [10.403, 9.146, 21.336], [7.066, 6.042, 18.318], [1.65, 9.101, 23.292], [2.424, 1.327, 18.137], [3.395, 3.895, 21.342], [3.274, 8.912, 19.224], [10.396, 1.369, 21.534], [6.565, 4.107, 19.354], [1.418, 5.056, 18.899], [3.396, 6.616, 21.538], [8.644, 3.854, 23.296], [8.443, 0.216, 19.194], [6.9, 6.614, 21.529], [-0.098, 1.537, 16.084], [6.987, 7.941, 19.008], [1.818, -0.171, 19.425], [1.65, 1.042, 23.344], [3.398, -0.104, 22.919], [4.521, 7.197, 13.85], [8.642, 6.299, 23.355], [6.828, 3.18, 17.62], [9.709, 3.434, 17.043], [9.375, 6.59, 16.572], [3.402, 9.141, 21.337], [6.896, 5.148, 22.924], [8.644, 2.484, 21.823], [4.798, 5.095, 18.663], [-0.133, 2.813, 14.547], [0.117, -0.027, 14.756], [-0.072, 8.808, 17.754], [6.895, -0.101, 22.923], [8.645, 7.734, 21.82], [1.662, 7.722, 19.62], [1.643, 3.851, 23.296], [8.65, 9.107, 23.288], [5.111, 7.999, 19.73], [8.388, 5.014, 16.959], [1.645, 7.732, 21.82], [9.434, 5.275, 18.788], [8.497, 2.91, 19.691], [8.642, 0.736, 16.442], [5.144, 1.047, 23.35], [5.145, 2.486, 21.822], [5.149, 7.732, 21.821], [1.64, 6.293, 23.35], [6.896, 9.144, 21.339], [10.391, 5.147, 22.926], [7.367, 1.029, 17.792], [1.778, 2.636, 19.715], [1.647, 2.484, 21.82], [3.393, 5.146, 22.928], [3.675, 8.018, 17.356], [8.644, 1.047, 23.35], [6.897, 3.892, 21.341], [-0.161, 3.484, 19.033], [0.509, 0.242, 11.168], [6.362, 4.188, 13.734], [2.36, 4.398, 10.827], [5.142, 5.602, 12.881], [9.622, 8.585, 10.375], [4.265, 6.303, 10.308], [0.255, 1.386, 18.176], [3.358, 3.11, 17.632], [9.917, 7.592, 12.678], [1.494, 6.664, 16.692], [9.322, 0.153, 9.89], [8.842, 7.938, 19.698], [3.879, 6.025, 15.565], [1.947, 1.119, 16.217], [8.855, 8.699, 15.259], [4.928, 4.358, 16.625], [5.831, 8.144, 14.844], [5.013, 9.522, 16.314], [2.167, -0.127, 14.478], [1.091, 8.554, 11.543]]}, "run_times": ["melt and quench of 2 cells with the learned potential PET-MAD, 64 runs (163 atoms): 3,443 to 9,035 s each on 4 vCPUs (AMD EPYC, Intel Xeon).", "r²SCAN relaxation in VASP, 128 runs (163 atoms): 1,469 to 5,126 s each on 16 vCPUs (AMD EPYC, Intel Xeon).", "HSE06 single point in VASP, 4 runs (163 atoms): 1,320 to 2,649 s each on 16 vCPUs (AMD EPYC, Intel Xeon)."]}